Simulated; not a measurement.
{"formula": "Sr2VN3", "space_group": "Cmce", "property": "Seebeck coefficient against doping and temperature", "of": {"carriers": "holes"}, "method": {"name": "Boltzmann equation at a constant relaxation time, on r²SCAN's bands with spin–orbit coupling", "program": "The DFT code and BoltzTraP2 26.3.1", "known_error": "In our only tests with gaps over 1 eV in r²SCAN, on three oxides and TiCoSb, whose gaps reach 2.2 eV, it fell short of all 14 measured coefficients, typically by a third. Our checks add no k-points between the lines that a note describes, so a value can occasionally be off by several times what they show, above all where many bands cross near an edge, as in a supercell."}, "notes": ["Each mass is that of one parabolic band with as many holes and the same conductivity or Seebeck coefficient.", "The values without an axis are for grains of all orientations side by side.", "While one sign of carrier conducts, the coefficient depends on how the relaxation time changes with energy, and not on its length. The second set of values has scattering in proportion to the density of states, which in doped crystals missed measurements by more, nearly always falling short, and sometimes had the wrong sign.", "The highest power factor is sought among the dopings of 10¹⁷ to 10²¹ per cm³ that give the coefficient the carriers' own sign, and leave the Fermi level within 0.5 eV of the gap.", "Doping only moves the Fermi level in the static crystal's bands, which is crude at 10²¹ per cm³. Phonon drag and polarons are left out, and whether the crystal can be so doped or so heated isn't calculated.", "The remaining notes are on the crystal's structure and ground state.", "The gap in r²SCAN is typically 20 to 30% too narrow, by our tests."], "structure": {"cell": {"a": 5.702, "b": 11.004, "c": 12.299}, "sites": [["Sr", "8f", 0, 0.0532, 0.1456], ["Sr", "8f", 0, 0.1391, 0.5775], ["V", "8f", 0, 0.2475, 0.3363], ["N", "8e", 0.25, 0.2872, 0.25], ["N", "8f", 0, 0.0893, 0.3664], ["N", "8f", 0, 0.1605, 0.9536]], "relaxed_in": "r²SCAN", "starting_structure": "a guess, made by putting other elements into another crystal's structure, and relaxing or resizing it with learned potentials"}, "values": {"net_doping_per_cm3": [1e+18, 1e+19, 1e+20, 1e+21], "seebeck_coefficient_microvolt_per_K": {"300 K": [606, 408, 216, 56], "600 K": [686, 488, 291, 111], "900 K": [737, 538, 341, 154]}, "seebeck_coefficient_with_scattering_by_density_of_states_microvolt_per_K": {"300 K": [558, 360, 172, 15], "600 K": [635, 437, 240, 54], "900 K": [681, 483, 286, 93]}, "seebeck_coefficient_by_axis_microvolt_per_K": {"a": {"300 K": [607, 409, 216, 53], "600 K": [682, 484, 286, 102], "900 K": [729, 531, 333, 144]}, "b": {"300 K": [610, 413, 223, 91], "600 K": [726, 528, 334, 166], "900 K": [784, 586, 389, 201]}, "c": {"300 K": [602, 405, 212, 45], "600 K": [677, 479, 282, 99], "900 K": [727, 529, 332, 145]}}, "conductivity_over_relaxation_time_1e18_per_ohm_m_s": {"300 K": [0.028, 0.28, 2.7, 21], "600 K": [0.022, 0.22, 2.1, 17], "900 K": [0.016, 0.16, 1.6, 13]}, "conductivity_over_relaxation_time_by_axis_1e18_per_ohm_m_s": {"a": {"300 K": [0.052, 0.52, 5.1, 39], "600 K": [0.041, 0.41, 4.0, 30], "900 K": [0.029, 0.29, 2.9, 23]}, "b": {"300 K": [0.0084, 0.084, 0.82, 7.7], "600 K": [0.0079, 0.079, 0.79, 7.7], "900 K": [0.0073, 0.073, 0.72, 6.9]}, "c": {"300 K": [0.023, 0.23, 2.2, 16], "600 K": [0.017, 0.17, 1.7, 12], "900 K": [0.012, 0.12, 1.2, 9.3]}}, "undoped_seebeck_coefficient_microvolt_per_K": {"900 K": -227}, "undoped_seebeck_coefficient_with_scattering_by_density_of_states_microvolt_per_K": {"900 K": -668}, "undoped_seebeck_coefficient_by_axis_microvolt_per_K": {"a": {"900 K": -383}, "b": {"900 K": 383}, "c": {"900 K": null}}, "undoped_conductivity_over_relaxation_time_1e18_per_ohm_m_s": {"900 K": 0.00012}, "undoped_conductivity_over_relaxation_time_by_axis_1e18_per_ohm_m_s": {"a": {"900 K": 0.00025}, "b": {"900 K": 3.3e-05}, "c": {"900 K": 6.8e-05}}, "undoped_carriers_of_each_sign_per_cm3": {"900 K": 2800000000000000.0}, "fermi_level_below_the_valence_band_top_eV": {"300 K": [-0.12, -0.06, 0.01, 0.13], "600 K": [-0.3, -0.18, -0.05, 0.1], "900 K": [-0.5, -0.32, -0.14, 0.06]}, "conductivity_mass_in_electron_masses": {"300 K": [1.0, 1.0, 1.0, 1.3], "600 K": [1.3, 1.3, 1.3, 1.7], "900 K": [1.7, 1.7, 1.8, 2.2]}, "seebeck_mass_in_electron_masses": {"300 K": [2.4, 2.4, 2.4, 1.9], "600 K": [2.2, 2.2, 2.2, 2.1], "900 K": [2.2, 2.2, 2.2, 2.1]}, "highest_power_factor_over_relaxation_time_1e10_W_per_m_K2_s": {"300 K": 14, "600 K": 25, "900 K": 32}, "doping_at_that_power_factor_per_cm3": {"300 K": 2e+20, "600 K": 4e+20, "900 K": 7e+20}, "seebeck_coefficient_at_that_power_factor_microvolt_per_K": {"300 K": 159, "600 K": 175, "900 K": 183}, "gap_of_these_bands_eV": 1.83}, "ground_state": {"method": "r²SCAN", "program": "dft", "energy_above_hull_meV_per_atom": 0, "magnetic_order": "none"}, "notes_on_the_results": {"notes": ["The bands have a gap of 1.83 eV, against a gap of 1.83 eV without spin–orbit coupling.", "The sums count the calculated bands' states within 1.2 eV of the band edges, with BoltzTraP2's limit on the Fermi function's argument (fd._FD_XMAX) set to 60. For the second set, our script finds the mean squared velocity at each energy in bins of 0.005 meV, on up to eight randomly shifted k-meshes.", "BoltzTraP2 interpolated the bands from 287 k-points that symmetry leaves distinct, and misses further points near the edges by about 2 meV. The crystal's lattice planes lie up to 12.3 Å apart, so each k-point near a band edge was put on a line of 12 across the zone, at right angles to those planes. As a check, the sums were repeated with lines of half as many, and with a Fourier series that is smoother from one line to the next, each time with other random shifts. That changes the given tables of Seebeck coefficients and conductivities by 4% or less, with a coefficient's size taken as at least 86 μV/K and at most 500. Any that it changes by over 5%, or doesn't give, is null, as is an axis's coefficient wherever its conductivity is. So is any mass or power factor that rests on one, or itself changes by over 10%, or whose best doping isn't settled.", "The undoped values hang on the gap, and the coefficient above all on the assumption that electrons and holes have the same relaxation time. At 900 K they hold only for a perfect crystal, since a real one's defects can outnumber so few carriers. At 300 and 600 K so few carriers cross the gap that they aren't given."]}, "run_times": {"this_property": ["r²SCAN+SOC single point with band energies, 3 runs (24 atoms, 24 k-points): from 29 s (bands at 28 k-points) to 52 s (bands at 71 k-points) on 16 vCPUs (Intel Xeon), summing to 2.1 min.", "r²SCAN+SOC single point with band energies (24 atoms, 24 k-points, bands at 146 k-points): 1.9 min on 16 vCPUs (Intel Xeon).", "BoltzTraP2, band interpolation and Boltzmann transport, 3 runs (24 atoms, 16 bands): from 9 s (287 irreducible k-points) to 11 s (227 irreducible k-points) on 4 vCPUs (AMD EPYC), summing to 30 s.", "Together these used 66 vCPU-minutes."]}}